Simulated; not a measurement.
{"formula": "C8H22Al2F2N2O8P2", "space_group": "P-1", "property": "orbital make-up of the electronic states", "method": {"name": "r²SCAN+rVV10, with Löwdin's projections of the states", "program": "our DFT code", "known_error": "In our tests on 61 crystals, our DFT code and VASP agreed within 0.05 eV on a centre and 1 point on a share nine times in ten, but another choice of orbitals often changes a share by 10 to 60% of itself, and typically moves a centre by 0.1 eV, or by 0.3 for an early metal's d and 0.7 for a metal's p."}, "notes": ["Our DFT code projects the states on free atoms' orbitals, made orthogonal by Löwdin's method, and our own script averages over energy, so counts and shares are approximate.", "A shell's centre is the mean energy of the middle 80% of its filled states, over all its element's atoms, and its marks are the means around their 10% and 90% points. Its count includes its share of the bonds, so a formally empty shell has one too.", "What a shell has below the lowest energy that is counted, as in the 2s bands of N, O and F, is left out, so its count can be short.", "Energies are from the valence-band top, and states are counted down to −12 eV. A shell may have gaps between its marks, so its centre is a mean and needn't be a level. Weight in a distant band can pull a mark far out, and the centre too.", "The shares of the highest filled and the lowest empty state are means over any states that are degenerate with them. Those within 0.3 eV can differ, since a flatter band nearby can outweigh that state.", "The remaining notes are on the crystal's structure and ground state.", "The gap in r²SCAN+rVV10 is typically 20 to 30% too narrow, by our tests."], "caution": "Some of these results are doubtful; see the notes after them.", "values": {"filled_shells": {"N 2p": {"electrons_per_atom": 3.7, "centre_eV": -6.1, "lower_mark_eV": -9.1, "upper_mark_eV": -1.9}, "H 1s": {"electrons_per_atom": 0.7, "centre_eV": -4.33, "lower_mark_eV": -9.9, "upper_mark_eV": -1.5}, "Al 3p": {"electrons_per_atom": 0.6, "centre_eV": -4.2, "lower_mark_eV": -7.3, "upper_mark_eV": -1.7}, "C 2p": {"electrons_per_atom": 3.1, "centre_eV": -3.48, "lower_mark_eV": -7.4, "upper_mark_eV": -1.5}, "P 3p": {"electrons_per_atom": 1.1, "centre_eV": -4.95, "lower_mark_eV": -6.6, "upper_mark_eV": -2.1}, "O 2p": {"electrons_per_atom": 5.1, "centre_eV": -2.54, "lower_mark_eV": -6.5, "upper_mark_eV": -0.2}, "F 2p": {"electrons_per_atom": 5.7, "centre_eV": -2.56, "lower_mark_eV": -3.7, "upper_mark_eV": -1.6}}, "shares_within_0.3_eV_of_the_valence_band_top_percent": {"O 2p": 92, "N 2p": 2, "C 2p": 2, "H 1s": 1, "P 3p": 1, "the rest": 2}, "shares_within_0.3_eV_of_the_conduction_band_bottom_percent": {"H 1s": 21, "C 2p": 5, "Al 3p": 2, "O 2p": 2, "N 2p": 1, "F 2p": 1, "the rest": 67}, "shares_of_the_highest_filled_state_percent": {"O 2p": 86, "N 2p": 6, "C 2p": 2, "H 1s": 2, "F 2p": 1, "the rest": 2}, "shares_of_the_lowest_empty_state_percent": {"H 1s": 25, "C 2p": 6, "O 2p": 1, "N 2p": 1, "F 2p": 1, "the rest": 66}}, "structure": {"cell": {"a": 4.975, "b": 9.104, "c": 10.513, "alpha": 64.81, "beta": 85.12, "gamma": 77.54}, "sites": [["N", "2i", 0.0476, 0.3635, 0.1926], ["H", "2i", 0.1058, 0.7023, 0.7986], ["H", "2i", -0.0358, 0.1468, 0.4624], ["H", "2i", 0.138, 0.5941, 0.0589], ["H", "2i", 0.1743, 0.2183, 0.5413], ["H", "2i", 0.1958, 0.5169, 0.5449], ["H", "2i", 0.2181, 0.413, 0.929], ["H", "2i", 0.2311, 0.4499, 0.3107], ["H", "2i", 0.2403, 0.2967, 0.1816], ["H", "2i", 0.2342, 0.3872, 0.7258], ["H", "2i", 0.3195, 0.1374, 0.4186], ["H", "2i", 0.3756, 0.5698, 0.6505], ["Al", "2i", 0.2938, 0.8835, 0.1769], ["C", "2i", 0.0114, 0.48, 0.9363], ["C", "2i", 0.0644, 0.3831, 0.3269], ["C", "2i", 0.1362, 0.2105, 0.4441], ["C", "2i", 0.2013, 0.5156, 0.6486], ["P", "2i", 0.2981, 0.8983, 0.8746], ["O", "2i", 0.0186, 0.0513, 0.1413], ["O", "2i", 0.3701, 0.8353, 0.032], ["O", "2i", 0.4031, 0.7628, 0.8262], ["O", "2i", 0.4202, 0.0545, 0.7903], ["F", "2i", 0.23, 0.715, 0.3131]], "relaxed_in": "r²SCAN+rVV10", "starting_structure": "a measured one from the Crystallography Open Database"}, "ground_state": {"method": "r²SCAN+rVV10", "program": "our DFT code", "energy_above_hull_meV_per_atom": 66, "magnetic_order": "none"}, "notes_on_the_results": {"notes": ["The rest of the states lies in shells that aren't named, such as most elements' outer s, or in no orbital, as between the atoms. At the conduction-band bottom it is so large that the named shells are a poor description.", "The remaining notes are on the crystal's structure and ground state.", "Its volume ends 5% smaller than in the measured structure from which it began. The calculation leaves out thermal and zero-point expansion."]}, "run_times": {"this_property": ["Our DFT code, r²SCAN+rVV10 single point with density of states (46 atoms, 45 k-points, 504-point k-mesh for the density of states): 79 s on 16 vCPUs (AMD EPYC)."]}}